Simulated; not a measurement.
{"formula": "Sr8Mg2Au", "space_group": "C2/m", "property": "Mössbauer parameters", "of": {"nucleus": "197Au"}, "method": {"name": "r²SCAN", "program": "dft", "known_error": "Those of linear gold(I) were 11 to 38% too small, and those of square-planar gold(III) up to 1.9 mm/s off, most of all where the measured one is near zero. These runs use the DFT code's usual PAW data, as the ground state did."}, "notes": ["The hyperfine field rests on the calculated magnetic order, leaves out its orbital and dipolar parts, which can be as large, and isn't given as a value. It has hardly been tested at this nucleus, and may be several times off.", "Spin–orbit coupling is left out, which can move the gradients at and beside Au. In our tests it moved some heavy elements' by next to nothing, and Bi's in Bi₂Se₃ by over half.", "The gradients are those of the magnetic state, whose order, uneven filling of the orbitals or slight distortion can give a site a gradient or an asymmetry that the structure's symmetry forbids.", "The line was fitted to shifts from −1.47 to +2.45 mm/s, so one outside that range may be further off."], "caution": "The crystal's structure or ground state is in some doubt; see the notes after the results.", "structure": {"cell": {"a": 20.89, "b": 6.063, "c": 7.846, "beta": 108.27}, "sites": [["Sr", "4i", 0.0911, 0, 0.4172], ["Sr", "4i", 0.1451, 0, 0.9564], ["Sr", "4i", 0.2906, 0, 0.7062], ["Sr", "4i", 0.4797, 0, 0.2114], ["Mg", "4i", 0.3182, 0, 0.277], ["Au", "2a", 0, 0, 0]], "relaxed_in": "r²SCAN", "starting_structure": "a calculated one from the Alexandria database"}, "values": {"sites": {"Au": {"isomer_shift_mm_per_s": null, "quadrupole_splitting_mm_per_s": -2.03, "Vzz_1e21_V_per_m2": -17.7, "asymmetry": 0.7, "Vzz_axis": "along b", "contact_hyperfine_field_T": null}}}, "ground_state": {"method": "r²SCAN", "program": "dft", "energy_above_hull_meV_per_atom": null, "magnetic_order": "ferromagnetic", "kind_of_order_is_decided_in_this_method": false}, "notes_on_the_results": {"notes": ["The parameters are for atoms at rest. Velocities are for the γ ray of 77.3 keV. The splitting has the sign of eQVzz, for the ground level's tabulated quadrupole moment Q of +547 mb (Stone, IAEA, INDC(NDS)-0833, 2021).", "At Au the isomer shift comes out as +6.45 mm/s.", "At Au the calculation gives a contact hyperfine field of −45.2 T, counted as positive along the crystal's net spin moment.", "By Löwdin's projections in the DFT code, Au's d orbitals hold 9.67 electrons, and dxy + dx²−y² − (dxz + dyz)/2 − dz² is −0.02, with z along the axis of Vzz. These counts move charge from anions to cations, so they compare only between sites with like neighbours, and to about 0.03 electron. A positive imbalance makes Vzz more positive, but uneven p orbitals, which aren't counted, often outweigh it.", "The isomer shift is against a source in Pt, from the density at the nucleus by a straight line that is fitted to the measured shifts of 12 sites. It misses those by nearly a fifth of their range, so the shift isn't given as a value.", "The remaining notes are on the crystal's structure and ground state.", "The magnetic order is undecided, since no order with opposed spins was tried. DFT often gives a metal weak moments that the real one lacks, so this one's may not be real.", "We don't give the energy above the hull, which is in doubt."]}, "run_times": {"this_property": ["r²SCAN single point with electric field gradients (11 atoms, 432 k-points, spin-polarised): 7.3 min on 16 vCPUs (Intel Xeon).", "r²SCAN single point with electric field gradients on a coarser k-mesh as a check (11 atoms, 200 k-points, spin-polarised): 3.7 min on 16 vCPUs (Intel Xeon).", "r²SCAN single point, 2 runs (11 atoms, 200 k-points, spin-polarised): 5.2 to 10 min each on 16 vCPUs (AMD EPYC).", "Together these used 7.1 vCPU-hours."]}}